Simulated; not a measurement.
{"formula": "Ti6MoCo5", "space_group": "Immm", "property": "orbital make-up of the electronic states", "method": {"name": "r²SCAN, with Löwdin's projections of the states", "program": "our DFT code", "known_error": "In our tests on 61 crystals, our DFT code and VASP agreed within 0.05 eV on a centre and 1 point on a share nine times in ten, but another choice of orbitals often changes a share by 10 to 60% of itself, and typically moves a centre by 0.1 eV, or by 0.3 for an early metal's d and 0.7 for a metal's p."}, "notes": ["Our DFT code projects the states on free atoms' orbitals, made orthogonal by Löwdin's method, and our own script averages over energy, so counts and shares are approximate.", "A shell's centre is the mean energy of the middle 80% of its filled states, over all its element's atoms, and its marks are the means around their 10% and 90% points. Its count includes its share of the bonds, so a formally empty shell has one too.", "Energies are from the Fermi level, and states are counted down to −12 eV, or −17 for Ti 3d and Mo 4d. A shell may have gaps between its marks, so its centre is a mean and needn't be a level. Weight in a distant band can pull a mark far out, and the centre too.", "Densities of states are of both spins, and are converged to about 5%, except beside narrow peaks and in dips. Those at the Fermi level are averaged over about 0.1 eV, so beside a steep edge they take in its tail.", "The rest of the states lies in shells that aren't named, such as most elements' outer s, or in no orbital, as between the atoms. Most metals' empty p shells aren't projected on, so their neighbours' counts and shares take in part of that weight.", "The remaining notes are on the crystal's structure and ground state.", "r²SCAN puts the magnetic metals Cr, Fe and Co too low in energy beside many of their compounds, so one that has been made can seem unstable, most of all where that element is among its competing phases.", "r²SCAN can give a metal moments that are too large, or that the real one lacks, and can choose the wrong order."], "structure": {"cell": {"a": 4.263, "b": 6.022, "c": 12.788}, "sites": [["Ti", "4g", 0, 0.2533, 0], ["Ti", "8l", 0, 0.2486, 0.332], ["Mo", "2b", 0, 0.5, 0.5], ["Co", "2c", 0.5, 0.5, 0], ["Co", "4i", 0, 0, 0.1687], ["Co", "4j", 0.5, 0, 0.3318]], "relaxed_in": "r²SCAN", "starting_structure": "a calculated one from the Alexandria database"}, "values": {"filled_shells": {"Ti 3d": {"electrons_per_atom": 2.9, "centre_eV": -2.19, "lower_mark_eV": -4.0, "upper_mark_eV": -0.6}, "Mo 4d": {"electrons_per_atom": 5.7, "centre_eV": -1.99, "lower_mark_eV": -3.9, "upper_mark_eV": -0.8}, "Co 3d": {"electrons_per_atom": 7.8, "centre_eV": -2.48, "lower_mark_eV": -3.8, "upper_mark_eV": -1.2}}, "states_at_the_fermi_level_per_eV_per_atom": 0.5, "mean_states_per_eV_per_atom_in_ranges_from_the_fermi_level": {"−1.5 to 0 eV": 0.94, "−0.3 to 0 eV": 0.42, "0 to 0.3 eV": 0.63, "0 to 1.5 eV": 1.18}, "shares_at_the_fermi_level_percent": {"Ti 3d": 58, "Co 3d": 17, "Mo 4d": 4, "the rest": 21}, "states_at_the_fermi_level_per_eV_per_atom_of_its_element": {"Ti 3d": 0.58, "Mo 4d": 0.24, "Co 3d": 0.21}}, "ground_state": {"method": "r²SCAN", "program": "our DFT code", "energy_above_hull_meV_per_atom": 10, "magnetic_order": "ferromagnetic"}, "notes_on_the_results": {"notes": ["Within 1.5 eV of the Fermi level the density of states, per eV and atom and averaged over about 0.1 eV, is highest (2.28) at +1.25 eV. Within 1.5 eV of the Fermi level it is lowest (0.40) at −0.20 eV."]}, "run_times": {"this_property": ["Our DFT code, r²SCAN single point with density of states (12 atoms, 9×9×9 k-mesh, 16×16×16 k-mesh for the density of states, spin-polarised): 2.6 min on 16 vCPUs (AMD EPYC)."]}}